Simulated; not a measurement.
{"formula": "KLi3GeO4", "space_group": "P-1", "property": "band gap", "method": {"name": "HSE06, without phonons or spin–orbit coupling, but for the values that name the coupling", "program": "dft"}, "notes": ["HSE06's band edges were sought on its k-mesh, at points where the ground state's bands lie at or near their edges, and where its own levels pointed to a narrower gap. So a place that symmetry doesn't fix is usually taken from those bands, and is only rough.", "Coordinates of k are in the reciprocal axes of the conventional cell."], "values": {"band_gap_eV": 5.99, "gap_type": "indirect", "valence_top_at": "near k = (0.13, 0.32, 0.5)", "conduction_bottom_at": "Γ", "least_direct_gap_eV": 6.07, "least_direct_gap_at": "Γ", "band_gap_with_spin_orbit_eV": 5.99}, "structure": {"cell": {"a": 5.83, "b": 7.447, "c": 9.889, "alpha": 83.47, "beta": 76.48, "gamma": 79.65}, "sites": [["K", "2i", 0.0014, 0.3836, 0.3845], ["K", "2i", 0.0414, 0.1412, 0.128], ["Li", "2i", 0.1897, 0.4485, 0.8969], ["Li", "2i", 0.1959, 0.1755, 0.6465], ["Li", "2i", 0.1889, 0.9439, 0.3958], ["Li", "2i", 0.4305, 0.0478, 0.8761], ["Li", "2i", 0.4645, 0.5744, 0.3714], ["Li", "2i", 0.4763, 0.322, 0.1136], ["Ge", "2i", 0.1655, 0.7061, 0.1484], ["Ge", "2i", 0.4427, 0.7907, 0.6342], ["O", "2i", 0.1401, 0.2038, 0.8491], ["O", "2i", 0.1787, 0.7111, 0.3244], ["O", "2i", 0.19, 0.9352, 0.593], ["O", "2i", 0.1929, 0.4859, 0.0905], ["O", "2i", 0.3482, 0.6093, 0.7573], ["O", "2i", 0.363, 0.8376, 0.0343], ["O", "2i", 0.3813, 0.3265, 0.5093], ["O", "2i", 0.3934, 0.1037, 0.278]], "relaxed_in": "r²SCAN", "starting_structure": "a measured one from the Crystallography Open Database"}, "ground_state": {"method": "r²SCAN", "program": "dft", "energy_above_hull_meV_per_atom": 0, "band_gap_eV": 4.88, "magnetic_order": "none"}, "notes_on_the_results": {"notes": ["Spin–orbit coupling doesn't change the gap in r²SCAN on this structure, and so is taken not to change HSE06's."], "on_the_method": {"known_error": "In our tests on crystals other than halides to which it gave 4 to 6 eV, HSE06 missed 14 measured band gaps by 0.4 eV on average, nearly always too narrow, and 28 edges of absorption by as much, either way."}}, "run_times": {"this_property": ["HSE06 single point with band energies (36 atoms, 18 k-points, bands at 7 k-points): 51 s on 16 vCPUs (AMD EPYC).", "r²SCAN+SOC single point with band energies (36 atoms, 30 k-points, with a search for the band edges over many further k-points): 31 s on 16 vCPUs (AMD EPYC).", "Together these used 22 vCPU-minutes.", "Of these, the runs added for a study of the band edges with spin–orbit coupling (methods run: r²SCAN+SOC) used 8.3 vCPU-minutes.", "A calculation may also rest on runs that weren't added for it."]}}